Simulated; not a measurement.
{"formula": "La6CuSb2", "space_group": "P-62m", "property": "magnetic ground state among collinear orders", "method": {"name": "r²SCAN+rVV10", "program": "dft", "known_error": "On metals with no moment on V to Ni or in an f shell in our tests, it told rightly whether a magnet has a net moment or is an antiferromagnet in 4 of 7, gave moments to 7 of 18 that have no magnetic order, and made weak magnets' moments several times too large. Its competing phases and elements may have used any of our builds. Put on one zero, their energies agreed within 0.13 meV per atom in nine of ten, but about one magnetic run in fifty ended in another state."}, "notes": ["The moments are spins alone, and a site's is that within a sphere whose radius is about 0.4 of its atom's shortest bond.", "A label such as La1 counts that element's sites, in the structure's order.", "The values with spin–orbit coupling rest on a further run, with no atom moved and the spins started along c. All the others leave it out.", "The polarisation is averaged over about 0.1 eV.", "r²SCAN+rVV10 can give a metal moments that are too large, or that the real one lacks, and can choose the wrong order."], "caution": "Some of these results are doubtful; see the notes after them.", "values": {"magnetic_order": "ferromagnetic", "kind_of_order_is_decided_in_this_method": false, "net_moment_μB_per_formula_unit": 2.76, "magnetisation_T": 0.11, "site_moments_μB": {"La1": [0.38, 0.05], "La2": [0.17, 0.06], "Cu": -0.03}, "spin_polarisation_at_fermi_level_percent": 46, "with_spin_orbit": {"sizes_of_spin_moments_μB": {"La": {"from": 0.05, "to": 0.38}}, "net_spin_moment_μB_per_formula_unit": 2.77}, "without_it_on_the_same_k_points": {"sizes_of_spin_moments_μB": {"La": {"from": 0.05, "to": 0.39}}, "net_spin_moment_μB_per_formula_unit": 2.77}, "list_of_orders": [{"order": "parallel spins (0.3 μB on La)", "energy_meV_per_magnetic_atom": 0}, {"order": "parallel spins", "energy_meV_per_magnetic_atom": 7.4}, {"order": "spins opposed in all of the La1–La2 pairs at 3.68 Å and 2/3 of the La1–La1 pairs at 4.48 Å", "energy_meV_per_magnetic_atom": 21}]}, "structure": {"cell": {"a": 8.646, "c": 4.381}, "sites": [["La", "3f", 0.422, 0, 0], ["La", "3g", 0.7658, 0, 0.5], ["Cu", "1a", 0, 0, 0], ["Sb", "2d", "1/3", "2/3", 0.5]], "relaxed_in": "r²SCAN+rVV10", "starting_structure": "a calculated one from the Alexandria database"}, "ground_state": {"method": "r²SCAN+rVV10", "program": "dft", "energy_above_hull_meV_per_atom": 37}, "notes_on_the_results": {"notes": ["By their coarse meshes of k-points, the list's energies can be several meV off.", "The magnetic order is undecided, since the lowest states are too close to rank with confidence. One of them has a net moment of 4.7 μB per formula unit, and the values are for another.", "This is the lowest state found from ten collinear starts. The list's distances and energies, per magnetic atom, are from rougher runs with fewer k-points, on the structure relaxed from parallel spins. With the two compared states relaxed and with the full k-points, the best other state lies 12.2 meV per magnetic atom higher. Most of the moment lies outside the spheres of the atoms that count as magnetic, so these energies aren't couplings between those atoms' spins. The list leaves out further states, from +31 up. The atoms that count as magnetic here are 1/3 of the La.", "In its magnetic order, a distortion strains the crystal by up to 0.7% and shifts atoms by up to 0.04 Å, which is averaged out in the structure that is given."]}}